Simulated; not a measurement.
{"material": "Pm-3m YPd₃(111) on I4/mmm In(101)", "family": "joints between two conductors", "design": {"substrate": "In", "film": "YPd3", "fit": 1}, "method": "One abrupt interface between two stoichiometric slabs in vacuum, at 0 K, with the film strained to the substrate. Indices are on the axes of each space group's standard setting. Each crystal was relaxed beforehand in r²SCAN+rVV10 in VASP. The learned potential PET-MAD ranked its faces and endings, and with D3 chose the arrangement, and but for magnetic metals and some other magnets set the film's thinning and inner displacements and each slab's far face, which DFT holds as they are. r²SCAN+rVV10 in our DFT code (PAW, 480 eV, dipole correction) relaxed up to 6 Å on each side of the interface, and the same atoms of each slab alone, for up to three pairs of endings. The values are those of the pair with the highest work of separation less the cost of its two cuts, which is the potential's less what the bare slabs gain in DFT.", "check_against_measurements": {"summary": "The works were compared with published values for 30 pairs. The 6 pairs of solid elements, whose values rest on estimated surface energies, were 0.27 J/m² off (root mean square), but the 24 of a metal on a carbide, nitride or boride, mostly measured as liquid drops and then raised by 28% (the median by which the solid metals' calculated surface energies exceed their liquids' measured surface tensions), were 1.3 J/m² too high on average, and their differences hardly beat predicting none (1.15 against 1.26 J/m²). The work functions of 41 faces, nearly all of elements, were 0.31 eV off, and 0.11 eV too low on average. Works between other compounds, and the distance, are unchecked. About a fifth of the library was added after this comparison: most of its magnets, ordered alloys and semimetals, every crystal of over 24 atoms, and those with Pr, Nd or a noble gas.", "properties": {"work of separation": {"bar": "missed, with an error in a change of 1.18 J/m², against a bar of 0.45 and 1.44 for predicting no change", "least_change_taken_as_resolved": "1.45 J/m²"}, "contact potential": {"bar": "missed, with an error in a change of 0.41 eV, against a bar of 0.30 and 0.82 for predicting no change", "least_change_taken_as_resolved": "0.45 eV"}}}, "warnings": ["Nothing tests how far the two crystals would react in time, or whether this interface could be grown. Other faces, endings or oxygen contents can give very different values."], "caution": "Some of these results are doubtful; see the notes after them.", "substrate": {"formula": "In", "space_group": "I4/mmm", "face": "(101)", "cells_in_the_ending": 1, "outer_planes_before_relaxing": "In, In at 2.7 Å", "bare_work_function_eV": 3.96}, "film": {"formula": "YPd3", "space_group": "Pm-3m", "face": "(111)", "cells_in_the_ending": 1, "outer_planes_before_relaxing": "YPd₃, YPd₃ at 2.4 Å", "on_the_relaxed_bare_face": "each element's outermost atom lies at a depth of 0.0 Å for Y and 0.1 Å for Pd", "note": "The lattice lengths are the unstrained crystal's, and the bare levels the strained film's.", "bare_work_function_eV": 4.14}, "fit": "1 cell of YPd₃(111) on 3 of In(101), with [1-10] along [1-3-1], in 28.6 Å² and 35 atoms; the film is strained by −0.2% and −0.8% in the plane and +0.5% along its normal", "values": {"work_of_separation_J_per_m2": 2.38, "shortest_distance_across_A": 2.72, "contact_potential_eV": 0.18}, "standard_errors": {}, "definitions": {"work_of_separation_J_per_m2": "The energy to part the interface into two relaxed slabs, with the film still strained.", "shortest_distance_across_A": "The shortest distance between an atom of the substrate and one of the film.", "contact_potential_eV": "The film's work function less the substrate's, on the bare faces that join."}, "search": ["the learned potential PET-MAD, with D3's dispersion, relaxed 32 placings, and has a work of separation of 2.31 J/m² for this one", "YPd₃ ends, before relaxing and in one cell of its face, in YPd₃, YPd₃ at 2.4 Å"], "other_endings": [], "bonding": "shortest distance across 2.72 Å (Pd–In, the film's atom first); contacts within 1.17 times their covalent radii and 0.7 Å of both atoms' shortest: Pd–In 21.0 per nm² at 2.72–2.78 Å, Y–In 3.5 per nm² at 3.24 Å", "structure": {"cell_A": [[4.96, 2.882, 0.0], [-4.96, 2.882, 0.0], [0.0, 0.0, 36.0]], "symbols": "In In In In In In In In In In In In In In In Y Pd Pd Pd Y Pd Pd Pd Y Pd Pd Pd Y Pd Pd Pd Y Pd Pd Pd", "substrate_atoms": 15, "positions_from_the_learned_potential_A": [[-0.0, 3.93, 6.5], [1.65, 2.95, 9.21], [-3.31, 1.97, 11.84], [0.27, 3.41, 14.74], [-2.53, 2.77, 17.87], [1.65, 1.05, 6.5], [-1.65, 2.95, 9.21], [3.31, 1.97, 11.84], [-3.05, 3.62, 14.99], [4.18, 2.66, 16.75], [-1.65, 1.05, 6.5], [0.0, 0.06, 9.21], [-0.0, 1.97, 11.84], [3.33, 3.81, 14.23], [0.79, 2.77, 17.75], [-2.54, 2.81, 29.5], [-0.07, 1.36, 29.37], [2.41, 2.81, 29.37], [-0.07, 4.25, 29.37], [4.07, 2.8, 27.06], [1.6, 4.26, 27.08], [-0.9, 2.8, 27.08], [1.6, 1.35, 27.08], [0.77, 2.8, 24.72], [-1.71, 4.24, 24.72], [-4.19, 2.8, 24.72], [-1.71, 1.36, 24.72], [-2.54, 2.8, 22.39], [-0.06, 1.35, 22.36], [2.44, 2.8, 22.36], [-0.07, 4.25, 22.35], [4.07, 2.8, 19.95], [1.58, 4.2, 20.01], [-0.84, 2.8, 20.02], [1.58, 1.39, 20.02]], "relaxed_positions_A": [[0.0, 3.93, 6.5], [1.65, 2.95, 9.21], [-3.31, 1.97, 11.84], [0.26, 3.32, 14.77], [-2.55, 2.85, 17.93], [1.65, 1.05, 6.5], [-1.65, 2.95, 9.21], [3.31, 1.97, 11.84], [-2.97, 3.59, 15.02], [4.31, 2.64, 16.76], [-1.65, 1.05, 6.5], [0.0, 0.06, 9.21], [0.0, 1.97, 11.84], [3.33, 3.76, 14.25], [0.79, 2.79, 17.83], [-2.55, 2.83, 29.55], [-0.07, 1.39, 29.42], [2.4, 2.83, 29.42], [-0.07, 4.27, 29.42], [4.06, 2.83, 27.11], [1.59, 4.28, 27.13], [-0.91, 2.83, 27.13], [1.59, 1.37, 27.13], [0.76, 2.83, 24.77], [-1.72, 4.27, 24.77], [-4.2, 2.83, 24.77], [-1.72, 1.39, 24.77], [-2.55, 2.83, 22.45], [-0.08, 1.37, 22.39], [2.43, 2.83, 22.4], [-0.07, 4.28, 22.38], [4.06, 2.84, 19.99], [1.58, 4.25, 20.05], [-0.85, 2.83, 20.06], [1.58, 1.42, 20.09]], "largest_force_eV_per_A": 0.022}, "notes_on_the_results": {"warnings": ["The calculated cell of In differs in shape from its measured one by over 5%, so the fit and the strains may not be the real crystal's.", "In the joined cell, through much of the slab of In, some distances between neighbours have changed by about 0.5 Å beyond any strain, so it may no longer have the structure that is named."]}, "run_times": ["structure search with the learned potential PET-MAD and D3 (35 atoms): 120 s on 16 vCPUs (AMD EPYC).", "r²SCAN+rVV10 relaxation of a slab in our DFT code, 3 runs (15 to 35 atoms): 47 to 89 s each on 16 vCPUs (Intel Xeon).", "r²SCAN+rVV10 single point of a slab in our DFT code, 3 runs (15 to 35 atoms): 41 to 150 s each on 16 vCPUs (Intel Xeon)."]}